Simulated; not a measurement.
{"formula": "CrMnRuGe", "space_group": "F-43m", "property": "Mössbauer parameters", "of": {"nucleus": "99Ru"}, "method": {"name": "r²SCAN", "program": "dft", "known_error": "In our tests its isomer shifts missed 11 measured ones by 0.06 mm/s on average, of a range of 1.9."}, "notes": ["The parameters are for atoms at rest. Velocities are for the γ ray of 89.4 keV.", "The hyperfine field rests on the calculated magnetic order, leaves out its orbital and dipolar parts, which can be as large, and isn't given as a value. In our tests on two oxides, with parallel spins, it was 0.9 and 2.9 times the measured one.", "The isomer shift is against Ru metal, from the density at the nucleus by a straight line that is fitted to the measured shifts of 11 sites. Four of those are complex ions, which we calculated in salts of our own choice.", "The remaining notes are on the crystal's structure and ground state.", "r²SCAN can give a metal moments that are too large, or that the real one lacks, and can choose the wrong order."], "structure": {"cell": {"a": 5.999}, "sites": [["Cr", "4a", 0, 0, 0], ["Mn", "4c", 0.25, 0.25, 0.25], ["Ru", "4b", 0.5, 0.5, 0.5], ["Ge", "4d", 0.75, 0.75, 0.75]], "relaxed_in": "r²SCAN", "starting_structure": "a calculated one from the Open Quantum Materials Database"}, "values": {"sites": {"Ru": {"isomer_shift_mm_per_s": -0.42, "quadrupole_coupling_mm_per_s": 0, "contact_hyperfine_field_T": null}}}, "ground_state": {"method": "r²SCAN", "program": "dft", "energy_above_hull_meV_per_atom": 0, "magnetic_order": "ferrimagnetic"}, "notes_on_the_results": {"notes": ["At Ru the calculation gives a contact hyperfine field of +7.5 T, counted as positive along the crystal's net spin moment.", "By Löwdin's projections, Ru's d orbitals hold 7.58 electrons. These counts move charge from anions to cations, so they compare only between sites with like neighbours, and to about 0.03 electron."]}, "run_times": {"this_property": ["r²SCAN single point with electric field gradients (4 atoms, 26×26×26 k-mesh, spin-polarised): 67 s on 16 vCPUs (AMD EPYC).", "r²SCAN single point with electric field gradients (4 atoms, 19×19×19 k-mesh, spin-polarised): 83 s on 4 vCPUs (AMD EPYC).", "r²SCAN single point (4 atoms, 16×16×16 k-mesh, spin-polarised): 58 s on 4 vCPUs (AMD EPYC).", "Together these used 27 vCPU-minutes."]}}